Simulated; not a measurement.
{"material": "Au(111) on TiC(001) (rock salt structure)", "family": "metal films on conducting carbides and nitrides", "design": {"metal": "Au(111)", "substrate": "TiC(001)"}, "interface": "Au(111) on TiC(001) (rock salt structure)", "metal_structure": "fcc", "model": "A clean film on a clean face, at 0 K. It is strained to a common cell with at least six of its atoms to a layer, and never to a smaller one or a multiple of that, even where the two lattices match, so it usually meets the face at many different sites. The work of adhesion is the work to part them, or twice the metal's surface energy if that is less. The contact angle follows from it by the Young–Dupré equation.", "method": "r²SCAN+rVV10 with PAW at 450 eV, in the DFT code. The learned potential PET-MAD searched for the face's reconstruction and the film's placing, and DFT relaxed the lowest that it found, with the ceramic's lower half held and the film's outer layers rigid. There is no dipole correction. Each material's crystal and surface energy, and an insulator's band edges, were calculated once beforehand, and aren't among this design's timed runs.", "check_against_measurements": {"summary": "The work of adhesion was compared with published wetting, mostly read at second hand (Samsonov 1980, Xiao 1996, Nicholas 1998, Frage 2002, and others). Nearly all is of liquid drops, whose works were divided by 0.78, the median ratio of the liquids' measured tensions to the calculated surface energies. Only six pairs on these crystals were scored, too few for a verdict. Changes between Ag, Cu, Co and Ni on TiN were 0.89 J/m² off, against 1.68 for predicting none. The one change of substrate was 2.7 J/m² off, against a single doubtful angle for Co on ZrN, so the least change is supported only for a change of metal. On TiN and TiC, Ag, Cu, Co and Sn came out 0.5 to 1.2 J/m² too high. Pairs that reacted in the laboratory or were disputed were left out, though some are allowed here, such as Co on TiC. The angle was not scored, and the height is unchecked. Those six are all on the rock salt structure. Two that were found later, Cu on Mo₂C and Ag on Ti₂SnC, were missed by 0.1 and 0.2 J/m². The second was calculated to wet fully, so its value is just twice silver's surface energy. The other structures are unchecked, as are films of Sb, Bi and compounds.", "properties": {"work of adhesion": {"bar": "missed, with an error in a change of 1.30 J/m² where at most 0.45 was allowed, on 4 independent changes where 8 were needed", "least_change_taken_as_resolved": "1.5 J/m²"}}}, "work_of_adhesion_J_per_m2": 1.83, "work_to_part_J_per_m2": 1.83, "work_to_part_before_sides_relax_J_per_m2": 2.16, "work_to_part_by_PET_MAD_J_per_m2": 1.13, "given_back_as_sides_relax_J_per_m2": {"film": 0.32, "ceramic": 0.02}, "contact_angle_degrees": 60, "metal_surface_energy_J_per_m2": 1.22, "ceramic_surface_energy_mean_of_both_faces_J_per_m2": 2.1, "first_layer_above_highest_ceramic_atom_angstrom": 2.28, "first_layer_to_nearest_ceramic_atom": {"Au–C": {"least_angstrom": 2.19, "mean_angstrom": 2.49, "film_atoms": 14, "film_atoms_near_the_least": 10, "near_means_within_angstrom": 0.35}, "Au–Ti": {"least_angstrom": 2.77, "mean_angstrom": 2.86, "film_atoms": 14, "film_atoms_near_the_least": 14, "near_means_within_angstrom": 0.35}}, "in_the_top_angstrom_of_a_cell_of_the_bare_face": "1 C and 1 Ti", "area_angstrom2": 102.7, "film_principal_strains": [0.0538, -0.0439], "angle_as_laid_between_film_shortest_in_plane_bond_and_face_shortest_repeat_degrees": 13.0, "k_mesh": [3, 3, 1], "structure_relaxed_by_PET_MAD": {"cell_angstrom": [[3.055, 9.166, 0.0], [-9.166, 6.111, 0.0], [0.0, 0.0, 27.094]], "elements": ["C", "C", "C", "C", "C", "C", "C", "C", "C", "C", "C", "Ti", "Ti", "Ti", "Ti", "Ti", "Ti", "Ti", "Ti", "Ti", "Ti", "Ti", "C", "C", "C", "C", "C", "C", "C", "C", "C", "C", "C", "Ti", "Ti", "Ti", "Ti", "Ti", "Ti", "Ti", "Ti", "Ti", "Ti", "Ti", "C", "C", "C", "C", "C", "C", "C", "C", "C", "C", "C", "Ti", "Ti", "Ti", "Ti", "Ti", "Ti", "Ti", "Ti", "Ti", "Ti", "Ti", "C", "C", "C", "C", "C", "C", "C", "C", "C", "C", "C", "Ti", "Ti", "Ti", "Ti", "Ti", "Ti", "Ti", "Ti", "Ti", "Ti", "Ti", "Au", "Au", "Au", "Au", "Au", "Au", "Au", "Au", "Au", "Au", "Au", "Au", "Au", "Au", "Au", "Au", "Au", "Au", "Au", "Au", "Au", "Au", "Au", "Au", "Au", "Au", "Au", "Au", "Au", "Au", "Au", "Au", "Au", "Au", "Au", "Au", "Au", "Au", "Au", "Au", "Au", "Au", "Au", "Au", "Au", "Au", "Au", "Au", "Au", "Au", "Au", "Au", "Au", "Au", "Au", "Au"], "positions_angstrom": [[-4.583, 7.637, 5.5], [-4.583, 10.692, 5.5], [-4.583, 13.748, 5.5], [-1.527, 4.582, 5.5], [-1.527, 7.637, 5.5], [-1.527, 10.692, 5.5], [-4.583, 4.582, 5.5], [-7.638, 7.637, 5.5], [-7.638, 10.692, 5.5], [1.528, 7.637, 5.5], [-1.527, 1.527, 5.5], [-6.11, 6.11, 5.599], [-6.11, 9.166, 5.599], [-6.11, 12.221, 5.599], [-3.055, 3.055, 5.599], [-3.055, 6.11, 5.599], [-3.055, 9.166, 5.599], [-3.055, 12.221, 5.599], [-9.166, 6.11, 5.599], [0.0, 3.055, 5.599], [0.0, 6.11, 5.599], [0.0, 9.166, 5.599], [-6.111, 6.111, 7.687], [-6.111, 9.166, 7.687], [-6.111, 12.221, 7.687], [-3.055, 3.055, 7.687], [-3.055, 6.111, 7.687], [-3.055, 9.166, 7.687], [-3.055, 12.221, 7.687], [0.0, 0.0, 7.687], [0.0, 3.055, 7.687], [0.0, 6.111, 7.687], [0.0, 9.166, 7.687], [-4.583, 7.638, 7.687], [-4.583, 10.694, 7.687], [-4.583, 13.749, 7.687], [-1.528, 4.583, 7.687], [-1.528, 7.638, 7.687], [-1.528, 10.694, 7.687], [-4.583, 4.583, 7.687], [-7.638, 7.638, 7.687], [1.528, 4.583, 7.687], [1.528, 7.638, 7.687], [-1.528, 1.528, 7.687], [-4.582, 7.636, 9.844], [-4.581, 10.696, 9.874], [-4.583, 13.742, 9.872], [-1.521, 4.579, 9.854], [-1.531, 7.644, 9.856], [-1.53, 10.694, 9.865], [-4.578, 4.577, 9.846], [-7.64, 7.636, 9.852], [1.525, 4.585, 9.848], [1.525, 7.639, 9.869], [-1.522, 1.52, 9.868], [-6.112, 6.109, 9.82], [-6.112, 9.168, 9.821], [-6.112, 12.223, 9.83], [-3.039, 3.048, 9.834], [-3.049, 6.106, 9.822], [-3.06, 9.167, 9.826], [-3.053, 12.222, 9.828], [-0.001, -0.001, 9.824], [0.001, 3.06, 9.821], [-0.002, 6.125, 9.829], [-0.003, 9.173, 9.833], [-6.096, 6.109, 12.005], [-6.116, 9.158, 11.996], [-6.128, 12.212, 12.062], [-3.021, 3.044, 12.022], [-3.055, 6.087, 12.007], [-3.076, 9.148, 12.057], [-3.034, 12.226, 12.079], [0.01, 0.004, 12.048], [0.017, 3.078, 12.048], [-0.019, 6.136, 12.024], [-0.021, 9.181, 12.066], [-4.595, 7.638, 11.906], [-4.598, 10.695, 11.971], [-4.583, 13.755, 11.962], [-1.508, 4.582, 11.937], [-1.538, 7.656, 11.932], [-1.538, 10.718, 11.938], [-4.572, 4.595, 11.904], [-7.636, 7.634, 11.932], [-7.639, 10.688, 11.911], [1.532, 7.629, 11.965], [-1.494, 1.496, 11.959], [-8.673, 18.207, 14.196], [-9.143, 20.98, 14.196], [-11.892, 21.537, 14.215], [-5.41, 16.346, 14.561], [-6.458, 21.803, 14.253], [-9.334, 23.712, 14.245], [-12.353, 24.305, 14.229], [-6.016, 19.006, 14.285], [-6.758, 24.768, 14.258], [-10.3, 26.129, 14.752], [-3.754, 20.972, 14.335], [-11.359, 18.662, 14.304], [-10.865, 28.869, 14.764], [-4.327, 23.719, 14.666], [-7.099, 16.304, 16.883], [-7.727, 19.088, 16.697], [-10.479, 20.194, 16.63], [-13.27, 21.317, 16.925], [-5.512, 20.756, 16.713], [-8.292, 21.89, 16.699], [-11.092, 23.003, 16.575], [-4.86, 17.97, 16.778], [-6.173, 23.63, 16.829], [-8.907, 24.701, 16.851], [-11.893, 25.775, 16.915], [-6.809, 26.488, 16.646], [-9.557, 27.59, 16.984], [-3.344, 22.514, 16.99], [-5.852, 14.968, 19.227], [-6.506, 17.805, 19.227], [-9.344, 18.897, 19.227], [-12.181, 19.988, 19.227], [-4.324, 19.551, 19.227], [-7.161, 20.642, 19.227], [-9.998, 21.734, 19.227], [-12.835, 22.825, 19.227], [-4.979, 22.388, 19.227], [-7.816, 23.48, 19.227], [-10.653, 24.571, 19.227], [-5.634, 25.225, 19.227], [-8.471, 26.317, 19.227], [-11.308, 27.408, 19.227], [-8.18, 17.587, 21.594], [-8.834, 20.424, 21.594], [-11.671, 21.515, 21.594], [-5.342, 16.496, 21.594], [-6.652, 22.17, 21.594], [-9.489, 23.261, 21.594], [-12.326, 24.352, 21.594], [-5.997, 19.333, 21.594], [-7.307, 25.007, 21.594], [-10.144, 26.098, 21.594], [-3.815, 21.079, 21.594], [-11.017, 18.678, 21.594], [-10.798, 28.935, 21.594], [-4.47, 23.916, 21.594]]}, "structure_relaxed_by_DFT": {"cell_angstrom": [[3.055, 9.166, 0.0], [-9.166, 6.111, 0.0], [0.0, 0.0, 27.094]], "elements": ["C", "C", "C", "C", "C", "C", "C", "C", "C", "C", "C", "Ti", "Ti", "Ti", "Ti", "Ti", "Ti", "Ti", "Ti", "Ti", "Ti", "Ti", "C", "C", "C", "C", "C", "C", "C", "C", "C", "C", "C", "Ti", "Ti", "Ti", "Ti", "Ti", "Ti", "Ti", "Ti", "Ti", "Ti", "Ti", "C", "C", "C", "C", "C", "C", "C", "C", "C", "C", "C", "Ti", "Ti", "Ti", "Ti", "Ti", "Ti", "Ti", "Ti", "Ti", "Ti", "Ti", "C", "C", "C", "C", "C", "C", "C", "C", "C", "C", "C", "Ti", "Ti", "Ti", "Ti", "Ti", "Ti", "Ti", "Ti", "Ti", "Ti", "Ti", "Au", "Au", "Au", "Au", "Au", "Au", "Au", "Au", "Au", "Au", "Au", "Au", "Au", "Au", "Au", "Au", "Au", "Au", "Au", "Au", "Au", "Au", "Au", "Au", "Au", "Au", "Au", "Au", "Au", "Au", "Au", "Au", "Au", "Au", "Au", "Au", "Au", "Au", "Au", "Au", "Au", "Au", "Au", "Au", "Au", "Au", "Au", "Au", "Au", "Au", "Au", "Au", "Au", "Au", "Au", "Au"], "positions_angstrom": [[-4.583, 7.637, 5.5], [-4.583, 10.692, 5.5], [-4.583, 13.748, 5.5], [-1.527, 4.582, 5.5], [-1.527, 7.637, 5.5], [-1.527, 10.692, 5.5], [-4.583, 4.582, 5.5], [-7.638, 7.637, 5.5], [-7.638, 10.692, 5.5], [1.528, 7.637, 5.5], [-1.527, 1.527, 5.5], [-6.11, 6.11, 5.599], [-6.11, 9.166, 5.599], [-6.11, 12.221, 5.599], [-3.055, 3.055, 5.599], [-3.055, 6.11, 5.599], [-3.055, 9.166, 5.599], [-3.055, 12.221, 5.599], [-9.166, 6.11, 5.599], [0.0, 3.055, 5.599], [0.0, 6.11, 5.599], [0.0, 9.166, 5.599], [-6.111, 6.111, 7.687], [-6.111, 9.166, 7.687], [-6.111, 12.221, 7.687], [-3.055, 3.055, 7.687], [-3.055, 6.111, 7.687], [-3.055, 9.166, 7.687], [-3.055, 12.221, 7.687], [0.0, 0.0, 7.687], [0.0, 3.055, 7.687], [0.0, 6.111, 7.687], [0.0, 9.166, 7.687], [-4.583, 7.638, 7.687], [-4.583, 10.694, 7.687], [-4.583, 13.749, 7.687], [-1.528, 4.583, 7.687], [-1.528, 7.638, 7.687], [-1.528, 10.694, 7.687], [-4.583, 4.583, 7.687], [-7.638, 7.638, 7.687], [1.528, 4.583, 7.687], [1.528, 7.638, 7.687], [-1.528, 1.528, 7.687], [-4.582, 7.641, 9.838], [-4.581, 10.698, 9.859], [-4.584, 13.747, 9.86], [-1.522, 4.583, 9.841], [-1.528, 7.645, 9.846], [-1.53, 10.696, 9.855], [-4.581, 4.582, 9.835], [-7.64, 7.637, 9.84], [1.528, 4.586, 9.838], [1.529, 7.644, 9.858], [-1.523, 1.525, 9.861], [-6.11, 6.109, 9.81], [-6.11, 9.167, 9.81], [-6.112, 12.225, 9.816], [-3.045, 3.052, 9.819], [-3.051, 6.114, 9.808], [-3.056, 9.167, 9.816], [-3.054, 12.223, 9.816], [-0.002, 0.002, 9.816], [-0.002, 3.057, 9.812], [0.0, 6.118, 9.815], [-0.002, 9.173, 9.823], [-6.1, 6.11, 12.005], [-6.114, 9.16, 12.0], [-6.124, 12.217, 12.055], [-3.028, 3.052, 12.008], [-3.054, 6.092, 11.988], [-3.075, 9.157, 12.048], [-3.04, 12.228, 12.068], [0.01, 0.012, 12.062], [0.015, 3.074, 12.033], [-0.016, 6.135, 12.009], [-0.014, 9.18, 12.051], [-4.596, 7.637, 11.904], [-4.603, 10.698, 11.942], [-4.583, 13.758, 11.942], [-1.512, 4.59, 11.915], [-1.534, 7.65, 11.917], [-1.541, 10.716, 11.929], [-4.568, 4.598, 11.89], [-7.628, 7.642, 11.906], [-7.64, 10.688, 11.898], [1.53, 7.632, 11.942], [-1.506, 1.511, 11.95], [-8.743, 18.259, 14.166], [-9.118, 21.036, 14.154], [-11.868, 21.48, 14.2], [-5.397, 16.234, 14.501], [-6.406, 21.7, 14.209], [-9.222, 23.753, 14.191], [-12.348, 24.233, 14.228], [-6.035, 18.868, 14.231], [-6.634, 24.753, 14.214], [-10.331, 26.064, 14.752], [-3.724, 20.895, 14.321], [-11.421, 18.605, 14.245], [-10.848, 28.807, 14.757], [-4.291, 23.601, 14.665], [-7.125, 16.29, 16.79], [-7.735, 19.072, 16.637], [-10.477, 20.169, 16.548], [-13.257, 21.299, 16.863], [-5.52, 20.731, 16.665], [-8.289, 21.871, 16.649], [-11.075, 22.986, 16.515], [-4.903, 17.931, 16.709], [-6.175, 23.611, 16.773], [-8.901, 24.671, 16.794], [-11.926, 25.735, 16.874], [-6.816, 26.462, 16.567], [-9.535, 27.555, 16.915], [-3.332, 22.478, 16.946], [-5.86, 14.977, 19.11], [-6.515, 17.814, 19.11], [-9.352, 18.905, 19.11], [-12.189, 19.996, 19.11], [-4.332, 19.56, 19.11], [-7.17, 20.651, 19.11], [-10.007, 21.742, 19.11], [-12.844, 22.834, 19.11], [-4.987, 22.397, 19.11], [-7.824, 23.488, 19.11], [-10.661, 24.579, 19.11], [-5.642, 25.234, 19.11], [-8.479, 26.325, 19.11], [-11.316, 27.416, 19.11], [-8.188, 17.596, 21.477], [-8.843, 20.433, 21.477], [-11.68, 21.524, 21.477], [-5.351, 16.505, 21.477], [-6.66, 22.179, 21.477], [-9.497, 23.27, 21.477], [-12.334, 24.361, 21.477], [-6.006, 19.342, 21.477], [-7.315, 25.016, 21.477], [-10.152, 26.107, 21.477], [-3.823, 21.088, 21.477], [-11.025, 18.687, 21.477], [-10.807, 28.944, 21.477], [-4.478, 23.925, 21.477]]}, "run_times": ["search of a film's placings with PET-MAD (144 atoms): 106 s on 16 vCPUs (AMD EPYC).", "r²SCAN+rVV10 relaxation of a slab, 5 runs (56 to 144 atoms): 73 to 945 s each on 16 vCPUs (AMD EPYC, Intel Xeon)."]}